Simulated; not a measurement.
{"formula": "Cu4Au5In", "space_group": "P4/mmm", "property": "Bader charges", "method": {"name": "r²SCAN, with Bader's analysis of the density", "program": "our DFT code", "known_error": "In our tests on over 100 crystals, our DFT code's and VASP's mean charges of an element differed by 0.01 e in the median, and by about 0.3 e at most, in perchlorates, where our DFT code's match a calculation with all the electrons."}, "notes": ["Sites are numbered by element in the order of the structure's list, and are given only where an element's atoms differ by 0.05 e or more.", "A Bader charge is not an oxidation state: in a salt it's usually smaller, and in an alloy it also counts how the atoms share the space.", "Our own script averages the atoms' charges, and gives any maximum of the density on a bond between two like atoms of a non-metal or metalloid to those atoms.", "Electrons between the atoms, as in an electride, count as an atom's unless the density has a maximum there.", "The values leave out spin–orbit coupling."], "structure": {"cell": {"a": 3.189, "c": 15.275}, "sites": [["Cu", "2g", 0, 0, 0.0939], ["Cu", "2g", 0, 0, 0.2806], ["Au", "1c", 0.5, 0.5, 0], ["Au", "2h", 0.5, 0.5, 0.1871], ["Au", "2h", 0.5, 0.5, 0.3765], ["In", "1b", 0, 0, 0.5]], "relaxed_in": "r²SCAN", "starting_structure": "a calculated one from the Alexandria database"}, "values": {"mean_charges_e": {"Cu": 0.37, "Au": -0.44, "In": 0.72}, "charges_of_unlike_sites_e": {"Au1": -0.37, "Au2": -0.38, "Au3": -0.54}, "mean_basin_volumes_Å3": {"Cu": 10.9, "Au": 19.0, "In": 16.6}}, "ground_state": {"method": "r²SCAN", "program": "our DFT code", "energy_above_hull_meV_per_atom": 35, "magnetic_order": "none"}, "run_times": {"this_property": ["Our DFT code, r²SCAN single point with Bader charges (10 atoms, 576 k-points): 28 s on 4 vCPUs (AMD EPYC)."]}}